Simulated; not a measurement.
{"formula": "TiV5", "space_group": "Cmmm", "property": "altermagnetism and spin splitting", "method": {"name": "r²SCAN", "program": "dft", "known_error": "Its classing of a given order agreed with a second analysis for all 137 antiferromagnets in our tests, so it is as sure as the calculated order and structure."}, "notes": ["In the calculated order, spins are opposed in all of the V3–V3 pairs at 2.92 Å and in all of the V1–V1 pairs at 3.06 Å. An element's sites are numbered as they come in the structure. The real crystal's pattern can be another.", "The remaining notes are on the crystal's structure and ground state.", "r²SCAN can give a metal moments that are too large, or that the real one lacks, and can choose the wrong order.", "r²SCAN's large moments on V made several metals' volumes over 5% too large in our tests."], "values": {"is_altermagnet": false, "largest_spin_moment_within_a_sphere_μB": 1.59}, "structure": {"cell": {"a": 4.322, "b": 12.985, "c": 3.06}, "sites": [["Ti", "2a", 0, 0, 0], ["V", "2c", 0.5, 0, 0.5], ["V", "4i", 0, 0.3333, 0], ["V", "4j", 0, 0.1741, 0.5]], "relaxed_in": "r²SCAN", "starting_structure": "a calculated one from the Alexandria database"}, "ground_state": {"method": "r²SCAN", "program": "dft", "energy_above_hull_meV_per_atom": 18, "magnetic_order": "antiferromagnetic"}, "notes_on_the_results": {"notes": ["It isn't an altermagnet, since a translation takes one spin's atoms to the other's, which makes the two spins' bands the same at every k-point. None of the orders that were searched is one."]}}